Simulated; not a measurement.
{"formula": "K2Er2HfSe6", "space_group": "C2/m", "property": "band gap", "method": {"name": "HSE06, without phonons or spin–orbit coupling, but for the values that name the coupling", "program": "our DFT code", "known_error": "In our tests on six semiconductors with 4f electrons in the core, HSE06's gap was narrower than the measured one, mostly an edge of absorption, by 0.35 eV on average and by up to 0.6."}, "notes": ["Real 4f levels can lie within the gap, and absorb light below it.", "Coordinates of k are in the reciprocal axes of the conventional cell.", "The remaining notes are on the crystal's structure and ground state.", "Er is calculated as trivalent, with its 4f electrons held in the core, so their moment and levels are left out. Its PAW file is pslibrary's, regenerated with an added f projector that was set by agreement with VASP.", "The ground state's values with spin–orbit coupling are our DFT code's without it, plus the changes that VASP finds in r²SCAN, since our DFT code can't add it with our PAW files that hold 4f electrons in the core."], "caution": "The crystal's structure or ground state is in some doubt; see the notes after the results.", "structure": {"cell": {"a": 6.947, "b": 11.959, "c": 8.048, "beta": 107.23}, "sites": [["K", "4g", 0, 0.1705, 0], ["Er", "4h", 0, 0.333, 0.5], ["Hf", "2c", 0, 0, 0.5], ["Se", "4i", 0.25, 0, 0.3001], ["Se", "8j", 0.2297, 0.1587, 0.7015]], "relaxed_in": "r²SCAN+rVV10", "starting_structure": "a calculated one from the Alexandria database"}, "values": {"band_gap_eV": 2.3, "gap_type": "indirect", "valence_top_at": "Γ", "conduction_bottom_at": "zone-boundary point k = (0, 1, 0)", "least_direct_gap_eV": 2.9, "least_direct_gap_at": "zone-boundary point k = (0, 1, 0)", "band_gap_with_spin_orbit_eV": 2.14, "least_direct_gap_with_spin_orbit_eV": 2.83}, "ground_state": {"method": "r²SCAN+rVV10", "program": "our DFT code", "energy_above_hull_meV_per_atom": 8, "band_gap_eV": 1.85, "band_gap_with_spin_orbit_eV": 1.68, "magnetic_order_without_4f_moments": "none"}, "notes_on_the_results": {"notes": ["The gap with spin–orbit coupling is HSE06's, less the 0.16 eV that the coupling takes from the gap in VASP's r²SCAN on this structure. That is only an estimate, and may be too wide, since VASP's band edges weren't searched for. The least direct gap with it is estimated in the same way. The coupling can't be added in our DFT code, since our PAW files with 4f electrons in the core are only scalar-relativistic.", "The remaining notes are on the crystal's structure and ground state.", "The ground state's band edges weren't searched for again with spin–orbit coupling, so its gap with that may be too wide."]}, "run_times": {"this_property": ["Our DFT code, HSE06 single point with band energies (11 atoms, 30 k-points, bands at 4 k-points): 2.8 min on 16 vCPUs (Intel Xeon)."]}}